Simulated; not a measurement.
{"material": "amorphous Al₄₂B₂₉Ca₁₇Si₁₂ oxide", "family": "silicate glasses and oxynitrides", "design": {"base": "Al", "second": "B", "second_percent": 29, "third": "Si", "third_percent": 12, "fourth": "Ca", "fourth_percent": 17, "nitrogen": 0}, "nominal_atomic_percent": {"Al": 16.97, "B": 11.72, "Ca": 6.87, "O": 59.6, "Si": 4.85}, "method": "One cell of this glass, which learned potentials quenched from the melt and DFT then relaxed. One cell's values scatter about the glass's. Springs kept the hot anions from pairing. So fast a quench leaves more disorder than a real glass has, and the composition may really crystallise or unmix. VASP then calculated the cells in r²SCAN+rVV10 at one k-point, without spin. A cell counts as relaxed if no force is over 0.15 eV/Å. A learned potential proposes how the ions follow a strain or a field, and directions in which it slides are pinned. That can leave one cell's modulus a fifth too high. The moduli are Voigt's averages, an upper bound. Neighbours are counted within 1.32 times the cation's usual distance to its three nearest anions, and their means are over the cations. The mean bond length averages each kind of bond's median. The formation energy is from the elements' crystals and molecules, whose runs had their own cutoff and k-meshes, with no correction. The electrons' responses are plain r²SCAN's. The spectrum is of independent electrons on a finer mesh, with the empty bands raised by HSE06's shift. Tauc's line is fitted where α is 30,000 to 200,000 per cm, and no gap is given where it ends well below the cells' lowest transitions. The index is at 633 nm, from ε∞ in a finite field, with that spectrum's dispersion.", "check_against_measurements": {"summary": "Against measurements on dense films and bulk glasses of oxides and oxynitrides, this method's mean error, and its root-mean-square error in a change, were: density 1% low and 5% (45 cases); Young's modulus 18% low and 21% (29 cases); index 1% high and 3% (34 cases); dielectric constant κ 3% low and 37% (76 cases); Tauc gap 13% low and 23% (31 cases, and 1 with no value). Over amorphous materials of all sorts, they were 1% high and 2% for 50 bond lengths, and 1% high and 13% for 53 coordination numbers. No formation energy or thermal conductivity was compared.", "properties": {"density": {"bar": "met", "least_change_taken_as_resolved": "12%"}, "Young's modulus": {"bar": "missed, with an error in a change of 21% (23% among films), against a bar of 11% and 64% for predicting no change", "least_change_taken_as_resolved": "26%"}, "refractive index": {"bar": "missed, with an error in a change of 4.1% among films, against a bar of 3.5% and 19% for predicting no change", "least_change_taken_as_resolved": "7%"}, "dielectric constant κ": {"bar": "missed, with an error in a change of 37% (45% among films), against a bar of 15% and 90% for predicting no change", "least_change_taken_as_resolved": "45%"}, "Tauc gap": {"bar": "missed, with an error in a change of 23%, against a bar of 9% and 39% for predicting no change", "least_change_taken_as_resolved": "26%"}, "mean bond length": {"bar": "missed, with an error in a change of 2.7% among films, against a bar of 2% and 22% for predicting no change", "least_change_taken_as_resolved": "4%"}, "mean coordination number": {"bar": "missed, with an error in a change of 13% (15% among films), against a bar of 10% and 69% for predicting no change", "least_change_taken_as_resolved": "17%"}}}, "atoms_in_the_cell": {"Al": 16, "B": 12, "Ca": 7, "O": 59, "Si": 5}, "density_g_per_cm3": 2.605, "youngs_modulus_gpa": 74.889, "mean_coordination": 4.375, "mean_bond_length_angstrom": 1.861, "formation_energy_ev_per_atom": -3.025, "static_dielectric_constant": 6.445, "refractive_index": 1.587, "tauc_gap_ev": 6.557, "bulk_modulus_gpa": 59.828, "shear_modulus_gpa": 28.996, "electronic_dielectric_constant": 2.483, "hse06_gap_between_levels_at_gamma_ev": 5.617, "failures": [], "structure_from_the_learned_potential": {"cubic_cell_side_angstrom": 10.708, "positions_angstrom": {"Al": [[1.966, 7.925, 8.64], [8.332, 4.429, 6.5], [5.433, 7.426, 1.655], [3.559, 10.3, 3.122], [0.342, 7.316, 1.128], [1.921, 4.155, 4.572], [8.282, 9.125, 5.752], [0.266, 10.288, 6.485], [3.719, 5.404, 9.13], [0.785, 10.061, 1.903], [7.021, 1.636, 0.593], [6.233, 5.088, 8.064], [2.815, 8.339, 0.387], [8.149, 1.206, 6.939], [7.664, 10.032, 0.729], [1.464, 4.155, 10.423]], "B": [[10.038, 5.021, 0.989], [5.378, 1.33, 6.178], [7.907, 2.83, 8.98], [1.825, 10.384, 8.958], [4.45, 8.063, 4.343], [0.991, 1.293, 10.434], [7.046, 3.201, 2.903], [7.025, 7.62, 7.772], [8.585, 3.165, 4.645], [7.979, 7.527, 0.448], [10.452, 7.9, 5.012], [3.863, 1.918, 5.118]], "Ca": [[6.421, 4.621, 0.743], [8.728, 6.065, 3.131], [2.254, 2.669, 7.378], [9.606, 6.763, 8.967], [5.1, 4.769, 4.71], [9.988, 2.205, 1.898], [5.186, 9.51, 9.45]], "O": [[8.505, 0.818, 1.058], [5.273, 4.703, 9.514], [6.74, 4.476, 3.215], [3.131, 8.196, 7.277], [10.651, 5.043, 10.423], [8.971, 4.281, 1.349], [8.508, 2.606, 5.912], [1.666, 1.043, 9.207], [4.602, 7.09, 5.298], [2.257, 7.111, 1.639], [3.27, 3.194, 5.255], [6.373, 2.588, 1.898], [1.005, 1.076, 5.873], [7.662, 8.625, 10.393], [2.776, 5.25, 3.564], [8.584, 1.745, 8.522], [9.674, 5.375, 7.117], [9.11, 7.976, 4.709], [9.238, 7.068, 0.47], [7.175, 6.536, 8.568], [0.867, 6.823, 7.749], [3.199, 6.986, 9.648], [4.59, 8.487, 0.629], [0.928, 2.894, 3.872], [2.595, 4.554, 0.958], [5.244, 10.635, 2.953], [4.0, 1.23, 6.479], [6.903, 9.715, 4.898], [2.544, 9.836, 1.764], [1.027, 7.996, 10.3], [4.604, 5.912, 1.897], [8.956, 4.453, 4.725], [3.521, 8.983, 4.301], [0.518, 0.494, 3.228], [0.286, 6.625, 5.088], [0.478, 0.296, 0.447], [6.271, 0.198, 0.002], [0.838, 2.571, 0.117], [7.302, 2.899, 10.176], [6.662, 5.007, 6.305], [4.429, 5.79, 7.464], [5.522, 8.058, 3.375], [7.716, 3.936, 8.177], [2.793, 9.627, 9.551], [7.026, 6.827, 1.19], [7.445, 9.282, 2.284], [2.42, 4.22, 8.967], [0.006, 5.739, 1.977], [9.177, 10.555, 6.423], [5.73, 8.117, 7.504], [0.444, 8.966, 5.423], [10.629, 8.633, 2.151], [6.409, 0.957, 6.931], [8.094, 8.261, 7.274], [1.331, 4.584, 6.172], [1.021, 9.773, 8.031], [8.131, 2.51, 3.527], [2.987, 1.082, 4.112], [5.317, 1.972, 4.929]], "Si": [[1.311, 1.373, 4.291], [0.402, 5.86, 6.533], [4.382, 7.33, 6.92], [6.371, 9.606, 3.4], [2.978, 5.694, 2.006]]}}, "structure_relaxed_by_dft": {"cubic_cell_side_angstrom": 10.709, "positions_angstrom": {"Al": [[1.971, 7.933, 8.638], [8.336, 4.445, 6.503], [5.426, 7.42, 1.659], [3.553, 10.3, 3.106], [0.342, 7.313, 1.141], [1.918, 4.158, 4.583], [8.292, 9.125, 5.745], [0.271, 10.29, 6.485], [3.715, 5.408, 9.126], [0.777, 10.052, 1.903], [7.013, 1.638, 0.594], [6.24, 5.094, 8.072], [2.81, 8.334, 0.389], [8.168, 1.212, 6.937], [7.663, 10.033, 0.724], [1.462, 4.153, 10.423]], "B": [[10.023, 5.019, 0.974], [5.387, 1.33, 6.181], [7.906, 2.831, 8.977], [1.819, 10.383, 8.963], [4.444, 8.062, 4.336], [0.982, 1.295, 10.436], [7.054, 3.206, 2.912], [7.046, 7.62, 7.778], [8.608, 3.176, 4.649], [7.975, 7.52, 0.443], [10.462, 7.905, 4.999], [3.862, 1.912, 5.117]], "Ca": [[6.417, 4.62, 0.744], [8.716, 6.073, 3.128], [2.241, 2.662, 7.384], [9.632, 6.772, 8.975], [5.098, 4.772, 4.715], [9.985, 2.195, 1.897], [5.177, 9.513, 9.454]], "O": [[8.5, 0.819, 1.05], [5.271, 4.712, 9.517], [6.743, 4.483, 3.228], [3.145, 8.218, 7.287], [10.646, 5.042, 10.408], [8.952, 4.276, 1.333], [8.534, 2.619, 5.922], [1.661, 1.046, 9.206], [4.608, 7.098, 5.301], [2.252, 7.105, 1.641], [3.264, 3.189, 5.268], [6.382, 2.591, 1.904], [1.01, 1.078, 5.875], [7.672, 8.627, 10.388], [2.78, 5.249, 3.576], [8.606, 1.755, 8.522], [9.674, 5.395, 7.117], [9.111, 7.968, 4.698], [9.232, 7.049, 0.472], [7.19, 6.537, 8.582], [0.88, 6.832, 7.747], [3.197, 6.987, 9.651], [4.587, 8.482, 0.631], [0.929, 2.897, 3.877], [2.574, 4.542, 0.976], [5.241, 10.632, 2.954], [4.004, 1.218, 6.482], [6.903, 9.708, 4.9], [2.535, 9.824, 1.756], [1.024, 7.994, 10.308], [4.599, 5.907, 1.901], [8.968, 4.47, 4.728], [3.509, 8.976, 4.276], [0.521, 0.493, 3.224], [0.303, 6.628, 5.088], [0.478, 0.29, 0.45], [6.265, 0.196, 0.005], [0.828, 2.574, 0.122], [7.276, 2.893, 10.166], [6.666, 5.026, 6.307], [4.428, 5.799, 7.468], [5.527, 8.056, 3.371], [7.716, 3.943, 8.176], [2.784, 9.622, 9.562], [7.011, 6.828, 1.177], [7.449, 9.284, 2.281], [2.425, 4.217, 8.97], [10.7, 5.731, 1.971], [9.185, 10.557, 6.417], [5.744, 8.114, 7.511], [0.444, 8.977, 5.413], [10.621, 8.625, 2.168], [6.428, 0.97, 6.931], [8.112, 8.261, 7.269], [1.334, 4.581, 6.186], [1.02, 9.768, 8.03], [8.149, 2.518, 3.531], [2.988, 1.078, 4.108], [5.32, 1.981, 4.928]], "Si": [[1.314, 1.373, 4.291], [0.41, 5.866, 6.534], [4.39, 7.342, 6.923], [6.371, 9.602, 3.399], [2.973, 5.687, 2.016]]}}, "run_times": ["melt and quench on the learned potential PET-MAD-S 1.6 (with VASP's single points, to correct its pressure), 6 runs (99 to 104 atoms): 5,958 to 11,538 s each on 4 vCPUs (AMD EPYC, Intel Xeon).", "r²SCAN+rVV10 relaxation in VASP, 6 runs (99 to 104 atoms): 247 to 990 s each on 16 vCPUs (AMD EPYC, Intel Xeon).", "r²SCAN response to a field in VASP, 4 runs (99 to 104 atoms): 798 to 1,669 s each on 16 vCPUs (AMD EPYC).", "r²SCAN+rVV10 force constants in VASP, 4 runs (99 to 104 atoms): 513 to 739 s each on 16 vCPUs (AMD EPYC).", "r²SCAN+rVV10 elastic constants in VASP, 6 runs (99 to 104 atoms): 705 to 1,365 s each on 16 vCPUs (AMD EPYC).", "HSE06 levels in VASP, 4 runs (99 to 104 atoms): 156 to 180 s each on 16 vCPUs (AMD EPYC).", "r²SCAN optical spectrum in VASP, 4 runs (99 to 104 atoms): 411 to 1,553 s each on 16 vCPUs (AMD EPYC)."]}